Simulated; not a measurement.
{"formula": "Co2ZnAl3", "space_group": "P4/mmm", "property": "orbital make-up of the electronic states", "method": {"name": "r²SCAN, with Löwdin's projections of the states", "program": "our DFT code", "known_error": "In our tests on 61 crystals, our DFT code and VASP agreed within 0.05 eV on a centre and 1 point on a share nine times in ten, but another choice of orbitals often changes a share by 10 to 60% of itself, and typically moves a centre by 0.1 eV, or by 0.3 for an early metal's d and 0.7 for a metal's p."}, "notes": ["Our DFT code projects the states on free atoms' orbitals, made orthogonal by Löwdin's method, and our own script averages over energy, so counts and shares are approximate.", "A shell's centre is the mean energy of the middle 80% of its filled states, over all its element's atoms, and its marks are the means around their 10% and 90% points. Its count includes its share of the bonds, so a formally empty shell has one too.", "In our tests against measurement (in arXiv:1505.05245 and arXiv:2007.11150), r²SCAN put the d states of Zn and Cd 1.6 to 3.2 eV too high.", "Energies are from the Fermi level, and states are counted down to −12 eV, or −17 for Zn 3d and Al 3p. A shell may have gaps between its marks, so its centre is a mean and needn't be a level. Weight in a distant band can pull a mark far out, and the centre too.", "Densities of states are of both spins, and are converged to about 5%, except beside narrow peaks and in dips. Those at the Fermi level are averaged over about 0.1 eV, so beside a steep edge they take in its tail.", "The rest of the states lies in shells that aren't named, such as most elements' outer s, or in no orbital, as between the atoms. Most metals' empty p shells aren't projected on, so their neighbours' counts and shares take in part of that weight.", "The remaining notes are on the crystal's structure and ground state.", "r²SCAN puts the magnetic metals Cr, Fe and Co too low in energy beside many of their compounds, so one that has been made can seem unstable, most of all where that element is among its competing phases.", "r²SCAN can give a metal moments that are too large, or that the real one lacks, and can choose the wrong order."], "structure": {"cell": {"a": 2.915, "c": 8.833}, "sites": [["Co", "2g", 0, 0, 0.3369], ["Zn", "1a", 0, 0, 0], ["Al", "1d", 0.5, 0.5, 0.5], ["Al", "2h", 0.5, 0.5, 0.1936]], "relaxed_in": "r²SCAN", "starting_structure": "a calculated one from the Alexandria database"}, "values": {"filled_shells": {"Co 3d": {"electrons_per_atom": 8.1, "centre_eV": -2.07, "lower_mark_eV": -4.0, "upper_mark_eV": -0.9}, "Zn 3d": {"electrons_per_atom": 9.9, "centre_eV": -8.36, "lower_mark_eV": -8.8, "upper_mark_eV": -7.8}, "Al 3p": {"electrons_per_atom": 2.5, "centre_eV": -4.55, "lower_mark_eV": -8.8, "upper_mark_eV": -1.3}}, "states_at_the_fermi_level_per_eV_per_atom": 0.22, "mean_states_per_eV_per_atom_in_ranges_from_the_fermi_level": {"−1.5 to 0 eV": 0.73, "−0.3 to 0 eV": 0.24, "0 to 0.3 eV": 0.2, "0 to 1.5 eV": 0.31}, "shares_at_the_fermi_level_percent": {"Co 3d": 40, "Al 3p": 34, "Zn 3d": 1, "the rest": 25}, "states_at_the_fermi_level_per_eV_per_atom_of_its_element": {"Co 3d": 0.27, "Zn 3d": 0.011, "Al 3p": 0.15}}, "ground_state": {"method": "r²SCAN", "program": "our DFT code", "energy_above_hull_meV_per_atom": 52, "magnetic_order": "antiferromagnetic"}, "notes_on_the_results": {"notes": ["Within 1.5 eV of the Fermi level the density of states, per eV and atom and averaged over about 0.1 eV, is highest (1.63) at the lower end of that range. Within 1.5 eV of the Fermi level it is lowest (0.14) at +0.45 eV."]}, "run_times": {"this_property": ["Our DFT code, r²SCAN single point with density of states (12 atoms, 432 k-points, 1,936-point k-mesh for the density of states, spin-polarised): 25 s on 16 vCPUs (AMD EPYC)."]}}